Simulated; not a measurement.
{"formula": "K2AgAcF8", "space_group": "P-1", "property": "spin–orbit splittings at the band edges", "method": {"name": "r²SCAN with spin–orbit coupling", "program": "dft", "known_error": "In our tests on 11 semiconductors with no atom heavier than tellurium, r²SCAN's split-off energies were typically 5% under the measured ones (in Carrier and Wei, arXiv:cond-mat/0403409), while its gaps are usually too narrow, and its spin splittings have had only one test against measurement (Sakano et al., arXiv:1205.3005)."}, "notes": ["The bands, and so the gap, were made self-consistent with spin–orbit coupling, with no atom moved.", "The crystal has an inversion, which with time reversal keeps every level twofold, so no band's spins are split.", "Coordinates of k are in the reciprocal axes of the conventional cell.", "The remaining notes are on the crystal's structure and ground state.", "In our tests on oxides and fluorides of Cu or Ag that is beyond divalent, the gap in r²SCAN was typically 45 to 65% narrower than HSE06's, which may itself be too wide."], "structure": {"cell": {"a": 4.214, "b": 6.09, "c": 8.225, "alpha": 83.73, "beta": 88.45, "gamma": 85.52}, "sites": [["K", "2i", 0.4931, 0.4901, 0.7617], ["Ag", "1a", 0, 0, 0], ["Ac", "1b", 0, 0, 0.5], ["F", "2i", 0.0353, 0.2703, 0.2676], ["F", "2i", 0.0487, 0.1713, 0.7877], ["F", "2i", 0.3799, 0.8094, 0.9729], ["F", "2i", 0.4886, 0.2216, 0.5294]], "relaxed_in": "r²SCAN", "starting_structure": "a calculated one from the Alexandria database"}, "values": {"r²SCAN_gap_without_the_coupling_eV": 1.55, "r²SCAN_gap_with_the_coupling_eV": 1.48, "valence_top_at": "zone-boundary point k = (0.5, 0.5, 0.5)", "conduction_bottom_at": "zone-boundary point k = (0.5, 0.5, 0)", "valence_spin_splitting_meV": 0, "valence_spin_splitting_coefficient_α_eV_Å": 0, "conduction_spin_splitting_meV": 0, "conduction_spin_splitting_coefficient_α_eV_Å": 0}, "ground_state": {"method": "r²SCAN", "program": "dft", "energy_above_hull_meV_per_atom": 73, "magnetic_order": "none"}, "notes_on_the_results": {"notes": ["Without the coupling, neither edge is a threefold level that lies clear of the other bands, so no split-off energy is given."]}, "run_times": {"this_property": ["r²SCAN+SOC single point with band energies (12 atoms, 48 k-points, with a search for the band edges over many further k-points): 2.2 min on 16 vCPUs (AMD EPYC)."]}}